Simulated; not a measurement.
{"formula": "Ag2SnV3S6", "space_group": "P-62m", "property": "Bader charges", "method": {"name": "r²SCAN, with Bader's analysis of the density", "program": "our DFT code", "known_error": "In our tests on over 100 crystals, our DFT code's and VASP's mean charges of an element differed by 0.01 e in the median, and by about 0.3 e at most, in perchlorates, where our DFT code's match a calculation with all the electrons."}, "notes": ["Sites are numbered by element in the order of the structure's list, and are given only where an element's atoms differ by 0.05 e or more.", "A Bader charge is not an oxidation state: in a salt it's usually smaller, and in an alloy it also counts how the atoms share the space.", "Our own script averages the atoms' charges, and gives any maximum of the density on a bond between two like atoms of a non-metal or metalloid to those atoms.", "Electrons between the atoms, as in an electride, count as an atom's unless the density has a maximum there.", "The values leave out spin–orbit coupling.", "The remaining notes are on the crystal's structure and ground state.", "Without a U, r²SCAN can turn an insulating sulfide or selenide with moments into a metal, as r²SCAN did GaV₄S₈ in our tests, though most such metals had no gap in HSE06 either."], "caution": "The crystal's structure or ground state is in some doubt; see the notes after the results.", "structure": {"cell": {"a": 5.503, "c": 8.099}, "sites": [["Ag", "2c", "1/3", "2/3", 0], ["Sn", "1a", 0, 0, 0], ["V", "3g", 0.3393, 0, 0.5], ["S", "2e", 0, 0, 0.3285], ["S", "4h", "1/3", "2/3", 0.3177]], "relaxed_in": "r²SCAN", "starting_structure": "a calculated one, made by putting other elements into a structure from the Materials Project or the Crystallography Open Database and relaxing it with the learned potential PET-OMat"}, "values": {"mean_charges_e": {"Ag": 0.17, "Sn": 0.55, "V": 1.43, "S": -0.87}, "charges_of_unlike_sites_e": {"S1": -0.9, "S2": -0.85}, "mean_basin_volumes_Å3": {"Ag": 21.3, "Sn": 25.1, "V": 8.9, "S": 19.6}}, "ground_state": {"method": "r²SCAN", "program": "our DFT code", "energy_above_hull_meV_per_atom": 130, "magnetic_order": "antiferromagnetic"}, "notes_on_the_results": {"notes": ["The remaining notes are on the crystal's structure and ground state.", "DFT often gives a metal weak moments that the real one lacks, so this one's may not be real.", "In its magnetic order, a distortion shifts atoms by up to 0.02 Å, which is averaged out in the structure that is given."]}, "run_times": {"this_property": ["Our DFT code, r²SCAN single point with Bader charges (24 atoms, 300 k-points, spin-polarised): 7.2 min on 16 vCPUs (AMD EPYC)."]}}